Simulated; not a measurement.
{"formula": "C8H5BrN4", "space_group": "P2_1/c", "property": "band gap", "method": {"name": "HSE06, without phonons or spin–orbit coupling, but for the values that name the coupling", "program": "dft", "known_error": ""}, "notes": ["Coordinates of k are in the reciprocal axes of the conventional cell."], "values": {"band_gap_eV": 3.97, "gap_type": "direct", "valence_top_at": "zone-boundary point k = (0.5, 0, 0)", "conduction_bottom_at": "zone-boundary point k = (0.5, 0, 0)", "least_direct_gap_eV": 3.97, "band_gap_with_spin_orbit_eV": 3.97}, "structure": {"cell": {"a": 5.366, "b": 21.215, "c": 7.913, "beta": 119.38}, "sites": [["C", "4e", 0.0381, 0.1173, 0.2388], ["C", "4e", 0.0414, 0.6552, 0.1522], ["C", "4e", 0.2068, 0.5355, 0.2257], ["C", "4e", 0.2052, 0.6283, 0.0795], ["C", "4e", 0.2293, 0.0693, 0.8792], ["C", "4e", 0.3053, 0.0302, 0.77], ["C", "4e", 0.4816, 0.1496, 0.8464], ["C", "4e", 0.482, 0.0568, 0.7059], ["H", "4e", 0.0974, 0.0517, 0.9379], ["H", "4e", 0.167, 0.1356, 0.1783], ["H", "4e", 0.2689, 0.6543, -0.0116], ["H", "4e", 0.445, 0.5294, 0.8771], ["H", "4e", 0.4482, 0.6983, 0.6236], ["N", "4e", 0.044, 0.5574, 0.2978], ["N", "4e", 0.288, 0.5684, 0.1166], ["N", "4e", 0.3169, 0.129, 0.9178], ["N", "4e", 0.4306, 0.6165, 0.7574], ["Br", "4e", 0.0706, 0.2404, 0.395]], "relaxed_in": "r²SCAN+rVV10", "starting_structure": "a measured one from the Crystallography Open Database"}, "ground_state": {"method": "r²SCAN+rVV10", "program": "dft", "energy_above_hull_meV_per_atom": 327, "band_gap_eV": 2.94, "magnetic_order": "none"}, "notes_on_the_results": {"notes": ["Spin–orbit coupling doesn't change the gap in r²SCAN on this structure, and so is taken not to change HSE06's.", "The remaining notes are on the crystal's structure and ground state.", "Its volume ends 5% smaller than in the measured structure from which it began. The calculation leaves out thermal and zero-point expansion."]}, "run_times": {"this_property": ["HSE06 single point with band energies (72 atoms, 12 k-points, bands at 8 k-points): 50 s on 32 vCPUs (Intel Xeon).", "r²SCAN single point, 2 runs (72 atoms): 19 s (48 k-points) and 24 s (16 k-points) on 16 vCPUs (AMD EPYC).", "r²SCAN single point with band energies, 3 runs (72 atoms, 16 k-points): from 22 s (bands at 38 k-points) to 32 s (bands at 72 k-points) on 16 vCPUs (AMD EPYC), summing to 78 s.", "r²SCAN+SOC single point with band energies (72 atoms, 16 k-points, with a search for the band edges over many further k-points): 52 s on 16 vCPUs (Intel Xeon).", "Together these used 73 vCPU-minutes.", "Of these, the runs added for a study of the band edges with spin–orbit coupling (methods run: r²SCAN, r²SCAN+SOC) used 46 vCPU-minutes.", "A calculation may also rest on runs that weren't added for it."]}}